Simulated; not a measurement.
{"material": "amorphous AlN", "defect": "Nb in place of Al", "method": "These results are calculated by density functional theory, in the hybrid HSE06 unless a key names another functional. The film is modelled by 6 periodic cells, with no surface, which were chosen from 12 for a low energy and a wide gap. First the learned potential PET-MAD-S 1.6 quenched them from the melt at about 100 K/ps, with springs to keep hot anions from pairing. r²SCAN then aged each by keeping whichever of over 100 local disturbances lowered it, and r²SCAN+rVV10 relaxed it to zero stress. Plain r²SCAN then relaxed its atoms once more. Each site is a random Al atom of a cell. The film only relaxes about the defect, and isn't melted or annealed with it, so an impurity that was there during growth may be bonded otherwise. Our plane-wave PAW DFT code relaxed each charge at fixed volume and spin, first in r²SCAN (500 eV) from distorted starts and from the neighbouring charges' structures, and then in HSE06 (450 eV) from the best of those, at the k-point (¼, ¼, ¼), with Γ too for the band edges. Spin–orbit coupling and zero-point motion are left out. Charged cells have Kumagai and Oba's correction, and vertical levels that of Gake et al., both in our own code, with the film's dielectric constants from perturbation theory in r²SCAN, at Γ in one to three of its cells.", "known_error": "In our tests, mostly on vacancies, H and main-group guests in oxides and nitrides, a site's thermodynamic level in HSE06 moved by 0.05 eV in VASP at the same structures (root mean square), by 0.2 in a cell four times as large, and by 0.2 with 60% more starts, which moved a mean of six sites by 0.1. Most hardly moved, and a few by 1 eV or more. Those starts moved HSE06's vertical levels by 0.4 eV, and formation energies in both HSE06 and r²SCAN by 0.2, apart from two sites in Si₃N₄. Where we compared them, HSE06's gaps of such cells lay from about 1.5 eV under measured ones (SiO₂ and AlN) to about 1 over (Nb₂O₅), so whether a level near an edge is in a real film's gap isn't settled.", "check_against_measurements": "We found no measured level of an identified defect in an amorphous nitride. In HSE06, eleven vertical levels in amorphous oxides were 0.9 eV from measured absorption, photoemission and detrapping energies (root mean square), which misses our bar of 0.6, though an absorption also has the attraction that these leave out. The error in a change was 1.2 eV, against 2.1 for predicting none. HSE06's thermodynamic levels in two silicate glasses failed against redox potentials in melts: under 80% of pairs were in order, and changes were worse than predicting none. A melt compensates each charge and these cells don't, and the errors follow the defect's charge, by about 1 eV for each unit.", "definitions": "A level is the Fermi level at which two relaxed charges are equal in energy, whatever barrier lies between them. A vertical level keeps the atoms of its first charge, and has no attraction between electron and hole. Each method's edges are its own highest filled and lowest empty levels of the same cell with nothing added. They can be tail states, and they and the film's own traps can lie on the miscoordinated atoms that a fast quench leaves. U is the level at which a charge gains an electron less that at which it loses one. It is given only at sites where every carrier is on or beside the defect, and the spin on the Nb changes in both steps with no bond between anions made or broken, so its mean needn't be the difference of the mean levels. A carrier counts as spread if under about half of it lies in a sphere of 15 atoms' volume. So small a cell can't hold a shallow, hydrogen-like state. A state with no unpaired electron is spin-restricted. Each method has its own state of each charge, which is the lowest that it found, except that one with a spread carrier has to be 0.7 eV lower to count, and one with a carrier trapped elsewhere 0.5 eV. Charges that weren't tried can be lower, as the film itself can trap further carriers. A bond is any contact within 0.45 Å of the covalent radii's sum that no third atom bridges at over 80°. Formation energies have the Fermi level at the method's own valence edge, and exchange atoms with bcc Nb and fcc Al. They leave out what the glass itself gained, where undoing the defect shows a gain. If the Nb held all the change, its formal valence would be the charge plus 3. An atom's spin or share is that in its Voronoi cell.", "charges_tried": ["+2", "+1", "0", "−1"], "site": "6 of 6", "place_angstrom": [9.36, 6.73, 2.47], "bonds_of_the_Al_that_was_there_in_r2scan": "N at 1.86, N at 1.88, N at 1.90, N at 1.96 Å", "the_host_cells_atoms_by_number_of_bonds_in_r2scan": {"Al": {"4": 51, "5": 3}, "N": {"3": 1, "4": 49, "5": 4}}, "structure_before_relaxing_made_from_the_r2scan_host": {"lattice_angstrom": [[10.345, -0.01, -0.03], [-0.01, 10.449, 0.136], [-0.03, 0.136, 10.866]], "positions_angstrom": {"Al1": [2.64, 5.75, 8.43], "Al2": [3.62, 6.28, 2.15], "Al3": [2.04, 7.48, 6.22], "Al4": [5.3, 8.12, 1.53], "Al5": [7.94, 7.96, 10.66], "Al6": [5.84, 3.14, 5.08], "Al7": [6.92, 2.48, 2.46], "Al8": [7.65, 4.36, 9.12], "Al9": [6.53, 1.86, 7.75], "Al10": [9.34, 6.82, 5.36], "Al11": [10.36, 9.59, 3.05], "Al12": [4.44, 0.67, 1.73], "Al13": [5.62, 0.11, 3.79], "Al14": [2.45, 4.37, 10.92], "Al15": [2.85, 9.92, 7.93], "Al16": [1.67, 7.42, 3.79], "Al17": [7.8, 7.5, 7.73], "Al18": [8.33, 1.03, 4.96], "Al19": [0.64, 2.03, 5.98], "Al20": [1.8, 2.66, 8.92], "Al21": [5.23, 5.73, 10.55], "Al22": [6.14, 2.59, 10.86], "Al23": [0.4, 8.05, 8.86], "Al24": [0.54, 1.56, 3.34], "Al25": [3.15, 2.39, 3.88], "Al26": [5.68, 9.65, 6.61], "Al27": [4.69, 4.04, 8.49], "Al28": [10.06, 10.11, 10.99], "Al29": [8.53, 9.84, 7.49], "Al30": [0.27, 9.4, 5.95], "Al31": [2.78, 9.32, 10.89], "Al32": [9.11, 4.09, 4.35], "Al33": [3.48, 5.15, 5.01], "Al34": [10.17, 5.59, 10.41], "Al35": [7.68, 0.61, 10.3], "Al36": [5.56, 6.44, 7.21], "Al37": [9.65, 2.34, 0.02], "Al38": [3.6, 1.76, 6.74], "Al39": [4.8, 7.65, 4.52], "Al40": [7.97, 4.5, 6.61], "Al41": [4.19, 0.7, 9.64], "Al42": [6.62, 5.7, 3.8], "Al43": [1.18, 4.6, 2.5], "Al44": [5.08, 8.02, 9.23], "Al45": [2.92, 10.09, 4.82], "Al46": [0.63, 4.9, 7.14], "Al47": [1.4, 7.38, 0.96], "Al48": [4.95, 3.97, 2.18], "Al49": [7.71, 8.61, 4.57], "Al50": [1.81, 1.55, 1.06], "Al51": [8.36, 4.76, 1.29], "Al52": [7.67, 10.29, 2.05], "Al53": [9.46, 1.95, 8.0], "N54": [5.98, 4.13, 9.87], "N55": [0.46, 7.91, 2.46], "N56": [3.27, 7.87, 1.24], "N57": [9.7, 2.33, 4.52], "N58": [6.03, 7.5, 10.78], "N59": [3.22, 0.49, 0.4], "N60": [3.07, 8.22, 4.76], "N61": [5.84, 9.87, 2.08], "N62": [0.7, 6.13, 8.79], "N63": [7.28, 4.28, 4.94], "N64": [0.55, 7.65, 5.19], "N65": [1.05, 10.38, 4.45], "N66": [7.84, 1.72, 0.98], "N67": [8.13, 6.94, 3.87], "N68": [2.37, 2.3, 5.52], "N69": [3.87, 0.68, 3.49], "N70": [0.99, 8.83, 10.5], "N71": [4.44, 6.21, 8.76], "N72": [2.98, 4.07, 9.14], "N73": [9.6, 5.1, 5.93], "N74": [1.31, 5.5, 0.75], "N75": [8.6, 8.37, 6.25], "N76": [0.31, 0.53, 1.61], "N77": [4.03, 4.94, 0.94], "N78": [1.45, 8.81, 7.45], "N79": [6.04, 1.22, 9.56], "N80": [8.82, 8.44, 8.93], "N81": [5.07, 6.1, 5.5], "N82": [7.96, 3.04, 7.82], "N83": [8.89, 6.48, 0.65], "N84": [5.23, 2.29, 1.53], "N85": [1.81, 2.74, 2.59], "N86": [3.94, 10.38, 6.47], "N87": [1.17, 2.86, 10.68], "N88": [6.04, 8.19, 7.69], "N89": [8.58, 10.01, 3.69], "N90": [6.69, 1.64, 4.13], "N91": [2.9, 1.29, 8.42], "N92": [3.86, 9.33, 9.39], "N93": [2.34, 5.64, 6.58], "N94": [5.27, 6.83, 2.89], "N95": [7.3, 5.74, 7.82], "N96": [5.13, 2.9, 6.97], "N97": [8.31, 9.46, 0.56], "N98": [9.69, 4.82, 2.73], "N99": [4.41, 3.75, 4.01], "N100": [9.81, 0.56, 6.61], "N101": [7.1, 0.41, 6.77], "N102": [9.38, 1.06, 9.64], "N103": [6.82, 4.38, 2.23], "N104": [5.96, 9.05, 4.88], "N105": [8.92, 4.17, 10.49], "N106": [0.53, 3.06, 7.61], "N107": [2.39, 5.72, 3.46], "Nb108": [9.36, 6.73, 2.47]}}, "gap_in_hse06_ev": 3.47, "gap_in_r2scan_ev": 2.75, "levels": [{"charges": "+2/+1", "above_valence_edge_in_hse06_ev": 1.91, "below_conduction_edge_in_hse06_ev": 1.56, "above_valence_edge_in_r2scan_ev": 1.39}, {"charges": "+1/0", "above_valence_edge_in_hse06_ev": 2.69, "below_conduction_edge_in_hse06_ev": 0.77, "above_valence_edge_in_r2scan_ev": 2.17}, {"charges": "0/−1", "above_valence_edge_in_hse06_ev": 2.79, "below_conduction_edge_in_hse06_ev": 0.68, "above_valence_edge_in_r2scan_ev": 2.19}], "vertical_levels": [{"from_charge": "+2", "to_charge": "+1", "above_valence_edge_in_hse06_ev": 3.07, "below_conduction_edge_in_hse06_ev": 0.39}, {"from_charge": "+1", "to_charge": "+2", "above_valence_edge_in_hse06_ev": 0.77, "below_conduction_edge_in_hse06_ev": 2.7}, {"from_charge": "+1", "to_charge": "0", "above_valence_edge_in_hse06_ev": 3.64, "below_conduction_edge_in_hse06_ev": -0.18, "notes_on_hse06": ["Here it lies within the conduction band."]}, {"from_charge": "0", "to_charge": "+1", "above_valence_edge_in_hse06_ev": 1.56, "below_conduction_edge_in_hse06_ev": 1.91}, {"from_charge": "−1", "to_charge": "0", "above_valence_edge_in_hse06_ev": 1.91, "below_conduction_edge_in_hse06_ev": 1.55}], "u_by_charge_in_hse06_ev": {"+1": 0.78, "0": 0.1}, "states_in_hse06": [{"charge": "+2", "unpaired_electrons": 0, "lowest_of_the_charges_tried_at_fermi_levels": "below 1.91 eV", "formation_energy_in_r2scan_ev": -0.32, "correction_included_in_hse06_ev": 1.07, "bonds_of_the_added_Nb": "N at 1.84, N at 1.95, N at 1.98, N at 1.99 Å", "unpaired_electrons_tried_in_either_method": [0], "starts": {"HSE06": 1, "r²SCAN": 8}, "largest_force_ev_per_angstrom": 0.007, "relaxed_positions_of_atoms_that_moved_over_0.15_angstrom": {"Al14": [2.62, 4.39, 10.94], "Al34": [10.57, 4.92, 10.23], "Al37": [9.55, 2.22, 0.15], "Al42": [6.49, 5.66, 3.94], "N55": [0.52, 8.02, 2.36], "N62": [0.77, 5.99, 8.76], "N67": [8.04, 6.9, 4.05], "N76": [0.24, 0.67, 1.52], "N83": [8.56, 6.58, 0.98], "N87": [1.09, 3.03, 10.63], "Nb108": [9.36, 6.74, 2.62]}}, {"charge": "+1", "unpaired_electrons": 1, "carriers": "on or beside the defect", "lowest_of_the_charges_tried_at_fermi_levels": "above 1.91 eV and below 2.69 eV", "formation_energy_in_r2scan_ev": 1.07, "correction_included_in_hse06_ev": 0.38, "bonds_of_the_added_Nb": "N at 1.96, N at 2.00, N at 2.02, N at 2.09 Å", "atoms_with_most_spin": [{"atom": "Nb108", "spin": 0.75}], "other_minima": [{"uncorrected_energy_over_this_in_hse06_ev": 0.36, "unpaired_electrons": 1}], "unpaired_electrons_tried_in_either_method": [1], "starts": {"HSE06": 2, "r²SCAN": 13}, "largest_force_ev_per_angstrom": 0.02, "relaxed_positions_of_atoms_that_moved_over_0.15_angstrom": {"Al42": [6.48, 5.66, 3.91], "N55": [0.56, 8.04, 2.37], "N67": [8.03, 6.89, 4.02]}}, {"charge": "0", "unpaired_electrons": 2, "carriers": "on or beside the defect", "lowest_of_the_charges_tried_at_fermi_levels": "above 2.69 eV and below 2.79 eV", "formation_energy_in_r2scan_ev": 3.24, "bonds_of_the_added_Nb": "N at 2.04, N at 2.05, N at 2.09, N at 2.42, N at 2.64 Å", "atoms_with_most_spin": [{"atom": "Nb108", "spin": 1.42}], "other_minima": [{"uncorrected_energy_over_this_in_hse06_ev": 0.08, "unpaired_electrons": 0}, {"uncorrected_energy_over_this_in_hse06_ev": 0.17, "unpaired_electrons": 2}], "unpaired_electrons_tried_in_either_method": [0, 2], "starts": {"HSE06": 3, "r²SCAN": 15}, "largest_force_ev_per_angstrom": 0.029, "relaxed_positions_of_atoms_that_moved_over_0.15_angstrom": {"Al1": [2.49, 5.7, 8.39], "Al10": [9.42, 6.66, 5.34], "Al11": [10.52, 9.96, 3.23], "Al19": [0.65, 1.54, 5.69], "Al24": [0.08, 2.32, 2.84], "Al30": [0.23, 9.24, 6.06], "Al32": [9.03, 3.92, 4.31], "Al40": [8.14, 4.4, 6.61], "Al46": [1.09, 4.16, 6.39], "Al49": [7.69, 8.56, 4.71], "N55": [0.59, 8.28, 2.47], "N57": [9.63, 2.16, 4.47], "N62": [0.82, 6.31, 9.0], "N65": [1.12, 10.39, 4.81], "N68": [2.26, 2.6, 5.55], "N73": [9.77, 4.88, 5.75], "N76": [0.26, 0.76, 1.65], "N98": [9.74, 4.11, 2.57], "N100": [9.72, 0.43, 6.63], "N106": [0.58, 2.85, 7.56], "Nb108": [8.92, 7.7, 2.31]}}, {"charge": "−1", "unpaired_electrons": 1, "carriers": "on or beside the defect", "lowest_of_the_charges_tried_at_fermi_levels": "above 2.79 eV", "formation_energy_in_r2scan_ev": 5.43, "correction_included_in_hse06_ev": -0.07, "bonds_of_the_added_Nb": "N at 1.98, N at 1.98, N at 2.09, Al at 2.67 Å", "atoms_with_most_spin": [{"atom": "Nb108", "spin": 0.74}], "other_minima": [{"uncorrected_energy_over_this_in_hse06_ev": 0.82, "unpaired_electrons": 3, "carriers": "some trapped elsewhere in the film"}], "unpaired_electrons_tried_in_either_method": [1, 3], "starts": {"HSE06": 2, "r²SCAN": 20}, "largest_force_ev_per_angstrom": 0.026, "relaxed_positions_of_atoms_that_moved_over_0.15_angstrom": {"Al10": [9.42, 6.63, 5.47], "Al11": [10.46, 9.9, 3.21], "Al19": [0.64, 1.48, 5.59], "Al24": [0.04, 2.28, 2.79], "Al28": [10.04, 10.26, 11.04], "Al30": [0.21, 9.24, 6.06], "Al32": [9.01, 3.92, 4.28], "Al35": [7.69, 0.78, 10.42], "Al37": [9.62, 2.53, -0.15], "Al40": [8.12, 4.38, 6.58], "Al42": [6.52, 5.6, 3.91], "Al46": [1.09, 4.14, 6.39], "Al49": [7.72, 8.53, 4.77], "Al52": [7.63, 9.51, 2.21], "N55": [0.57, 8.2, 2.5], "N57": [9.62, 2.15, 4.44], "N62": [0.87, 6.37, 9.01], "N65": [1.11, 10.35, 4.77], "N66": [7.88, 2.08, 0.79], "N67": [8.05, 6.78, 4.14], "N68": [2.23, 2.56, 5.56], "N70": [0.98, 8.99, 10.57], "N73": [9.77, 4.84, 5.75], "N75": [8.7, 8.3, 6.35], "N76": [0.26, 0.71, 1.66], "N89": [8.61, 9.9, 3.84], "N93": [2.41, 5.53, 6.51], "N95": [7.4, 5.71, 7.7], "N98": [9.72, 4.08, 2.53], "N105": [8.96, 4.37, 10.37], "Nb108": [9.04, 7.26, 2.49]}}]}